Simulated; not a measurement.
{"formula": "Tl", "space_group": "P6_3/mmc", "property": "sound speeds, the Debye temperature, and rough estimates of the thermal conductivity", "method": {"name": "Christoffel's equation for sound, starting from the crystal as relaxed in r²SCAN", "program": "VASP 6.6.1", "run_in": "r²SCAN", "by_quantity": ["Debye temperature, longitudinal speed of sound, transverse speed of sound: r²SCAN, from the elastic constants"], "in_general": "The elastic constants, from strained cells in the ground state's own method, give the speeds and the Debye temperature. Cahill's model gives the conductivity of a glass, and Slack's formula a rough one for the crystal, with no scattering calculated and the anharmonicity guessed from Poisson's ratio. In our test on 51 measured crystals, with r²SCAN's elastic constants, Slack's was typically off by a factor of 2.6, either way. The ground state's own program gives the stresses. Our own scripts fit the elastic constants to them, and apply the published formulas."}, "structure": {"cell": {"a": 3.535, "c": 5.563}, "sites": [["Tl", "2c", "1/3", "2/3", 0.25]], "relaxed_in": "r²SCAN", "starting_structure": "a measured one from the Crystallography Open Database"}, "values": {"longitudinal_sound_speed_of_a_polycrystal_in_km/s": 1.89, "shear_sound_speed_of_a_polycrystal_in_km/s": 0.71, "Debye_mean_of_the_sound_speeds_in_km/s": 0.79, "highest_sound_speed_in_any_direction_in_km/s": 2.15, "lowest_sound_speed_in_any_direction_in_km/s": 0.54, "acoustic_impedance_of_a_polycrystal_in_MRayl": 21.3, "Debye_temperature_from_the_elastic_constants_in_K": 75, "least_lattice_thermal_conductivity_at_300_K_by_Cahill's_model_in_W/(m_K)": 0.19, "lattice_thermal_conductivity_at_300_K_by_Slack's_formula_in_W/(m_K)": null}, "notes_on_the_results": {"notes": ["Sound, from the elastic constants by VASP's r²SCAN: in a polycrystal 1.89 km/s lengthwise and 0.71 in shear, from a bulk modulus of 32.5 GPa, a shear modulus of 5.7 GPa and a density of 11.28 g/cm³. Its acoustic impedance is 21.3 MRayl.", "The three waves' speeds in km/s are 1.81, 0.81 and 0.54 along a; 2.15, 0.81 and 0.81 along c. Over all directions they range from 0.54 to 2.15.", "Debye temperature: 75 K, from a mean speed of 0.79 km/s, which is over the single crystal's directions and weights the slowest waves most.", "Cahill's model gives 0.19 W/(m K) at 300 K for the conductivity that its lattice would have as a glass, which is roughly the least that it could have.", "In r²SCAN it is a metal, whose electrons carry and scatter heat, so Slack's estimate is left out."]}, "run_times": {"this_calculation": ["The learned potential PET-OMat, finite-difference Hessian to precondition DFT's relaxation, 4 runs (2 atoms): 1 to 13 s each on 4 vCPUs (AMD EPYC), summing to 28 s.", "VASP, r²SCAN relaxation in a fixed cell for the elastic constants, 2 runs (2 atoms, 7,935 k-points, 1 step): 53 to 70 s each on 16 vCPUs.", "VASP, r²SCAN relaxation in a fixed cell for the elastic constants, 2 runs (2 atoms, 7,935 k-points, 3 steps): 13 to 14 min each on 32 vCPUs.", "Together these used 15 vCPU-hours."]}}